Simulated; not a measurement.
{"formula": "RbNbS6", "space_group": "Cc", "property": "refractive index and optical absorption", "method": {"name": "r²SCAN+rVV10 by independent particles, moved to HSE06's gap, without excitons, local fields, phonons or spin–orbit coupling", "program": "dft", "known_error": "In our tests on 54 crystals with direct gaps over 1.2 eV, it missed the refractive index measured below the gap by 3% on average, while Abbe numbers were about a quarter too high, and absorption near the edge was often only half the measured."}, "notes": ["The onsets share the error of HSE06's gap. In our tests on 150 semiconductors to which it gave 1 to 4 eV, HSE06 missed the measured gap by 0.3 eV on average, and was up to about 1 eV too narrow in ionic ones.", "Coordinates of k are in the reciprocal axes of the conventional cell.", "The remaining notes are on the crystal's structure and ground state.", "The gap in r²SCAN+rVV10 is typically 20 to 30% too narrow, by our tests."], "values": {"refractive_index_at_long_wavelengths": 2.43, "electronic_permittivity": 5.9, "refractive_index_at_589_nm": 2.62, "refractive_index_at_589_nm_by_polarisation": {"at 12° from a": 2.52, "along b": 2.58, "at 12° from c": 2.76}, "birefringence_at_long_wavelengths": 0.196, "birefringence_at_589_nm": 0.237, "abbe_number": null, "onset_of_direct_absorption_at_1_per_μm_eV": 2.72, "onset_above_band_gap_eV": 0.07, "onset_of_direct_absorption_at_10_per_μm_eV": 2.91, "direct_absorption_at_589_nm_per_μm": 0, "efficiency_of_an_ideal_solar_cell_0.5_μm_thick_by_direct_absorption_percent": 8.1}, "structure": {"cell": {"a": 8.081, "b": 13.793, "c": 7.207, "beta": 90.47}, "sites": [["Rb", "4a", 0, 0.1675, 0], ["Nb", "4a", 0.0082, 0.4847, 0.7182], ["S", "4a", 0.0947, 0.3149, 0.6257], ["S", "4a", 0.1942, 0.3731, 0.1703], ["S", "4a", 0.2086, 0.0309, 0.3122], ["S", "4a", 0.2426, 0.4754, 0.9698], ["S", "4a", 0.3694, 0.1021, 0.4864], ["S", "4a", 0.4143, 0.1252, 0.9582]], "relaxed_in": "r²SCAN+rVV10", "starting_structure": "a guess, made by putting other elements into another crystal's structure, and relaxing or resizing it with learned potentials"}, "ground_state": {"method": "r²SCAN+rVV10", "program": "dft", "energy_above_hull_meV_per_atom": 0, "magnetic_order": "none"}, "notes_on_the_results": {"notes": ["Every transition is moved up by 0.67 eV, which makes the least direct gap 2.71 eV, as in HSE06. The band gap in HSE06 is 2.65 eV, and without phonons nothing is absorbed between the two.", "The transition across r²SCAN+rVV10's least direct gap, at a point near k = (0.26, 0, −0.19), is weak: its Kane energy 2|p|²/m is 0.07 eV, as a mean over polarisations. The first transition at that point whose mean Kane energy is 1 eV or more lies 1.81 eV higher.", "Some polarisation reaches 1 per μm at 2.71 eV, and at 2.87 eV all of them do, a spread of 0.15 eV. The first polarisation lies at 44° from c and the last at 35° from a, 81° apart.", "Up to 10 eV, the mean ε₂, smoothed by 0.1 eV, has peaks of 7.0 at 4.7 eV, 6.9 at 5.8 eV and 5.8 at 7.1 eV.", "The mean index rises by 0.2145 from 656 to 486 nm, for an Abbe number of 7.6, which doesn't count, since the crystal absorbs at or near those wavelengths.", "Sunlight (AM1.5G) offers 4.5 mA/cm² above the band gap of 2.65 eV, of which a film 500 nm thick on a mirror, with no reflection at its front, absorbs 3.8 by direct transitions. With only the radiative loss of a perfect absorber with that gap, a film's efficiency would be 8.1%."]}, "run_times": {"this_property": ["HSE06 single point with band energies (16 atoms, 36 k-points, bands at 7 k-points): 50 s on 16 vCPUs (Intel Xeon).", "r²SCAN+rVV10 single point with independent-particle optics (16 atoms, 48 k-points, 24-point k-mesh for the optics, 142 bands, k·p interpolation between the k-points): 2.0 min on 4 vCPUs (Intel Xeon).", "r²SCAN+rVV10 single point with independent-particle optics (16 atoms, 48 k-points, 1 k-point for the optics, 39 empty bands): 92 s on 4 vCPUs (Intel Xeon).", "Together these used 27 vCPU-minutes."]}}